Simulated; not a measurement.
{"subject": "A step of wet etching: the Ga–O bond of Ga(OH)₂(H₂O)–OIn(OH)₂(H₂O), attacked in water by H₂O₂, keeping its O–O bond, with 3 further water molecules", "context": "The cluster is a free molecule that stands for one site of an oxide of In, Ga, Zn or Sn, such as IGZO or ITO, with no lattice to hold it. A metal starts with at most four neighbours here, fewer than it has in many solids, and so may react far more easily than its film. Its levels include its uptake of water, which is taken to be fast, so they aren't like for like with a nonmetal's. It can take up only the case's own few waters, which it shares with any second metal, so it may still have too few. The etchant is met in peroxide baths. Clusters and etchants are crossed systematically, so this needn't be a workable etch, and one step's rate isn't a film's etch rate.", "cluster_smiles": "[OH][In]([OH])(<-[OH2])[O:2][Ga:1]([OH])([OH])<-[OH2]", "etchant_smiles": "[OH:3]O", "numbered_atoms": "1 is the centre, 2 leaves it, and 3 or an atom like it attacks. Protons on N, O, S and halogens are free to move, so the names are of the starting forms.", "total_charge": 0, "method": {"search": "A learned potential (OrbMol-v2), with a correction for the solvent that we fitted to DFT, searched at random for the complexes, intermediates and saddles, with protons passing directly or by way of the other molecules. It kept only paths on which the named etchant breaks the named bond, though a water may bind the centre too, and which leave the cluster's other bonds whole. So an attack by another of the molecules, on another bond or on a capping group may be faster. It also left out structures with a further bridge to a metal, which can be much lower. Most of that search ran on a quicker network that we taught to copy the potential, which then refined the lowest. A second search tried more of the waters on each metal, and other ways of sharing them and their protons, at the minima and saddles of the likelier paths, and a third did so again at those that then seemed to decide the barrier. DFT converged those that seemed clearly lower, and ωB97M-V chose among them. B3LYP-D4 binds each of a metal's ligands about 10 kJ/mol more weakly than ωB97M-V. That, and its liking for H₃O⁺, were then allowed for in choosing those forms, the paths and the side wells. All structures are closed shells, so no path by way of radicals, or of the solid's own electrons and holes, was searched.", "structures_and_vibrations": "B3LYP-D4 in PySCF, in a C-PCM continuum of water with SMD's radii (but at least 2 Å for metals), then converged the lowest candidates, followed each saddle downhill to both its ends by relaxations in short steps, and gave the vibrations, by differences of its forces. Its basis is def2-SVP on H to F, and def2-TZVP on heavier atoms without the main groups' f functions, with diffuse functions on N, chalcogens and halogens. Every structure, vibration and energy here is from DFT or beyond. ", "energies": "Final energies are single points by PySCF, in the def2-TZVPD basis with density fitting, in SMD's continuum of water at 25 °C, with SMD18's radii for Br and I and at least 2 Å for each metal. Elements past Kr have def2's scalar-relativistic core potentials, and there is no other relativity, no spin–orbit coupling and no counterpoise correction. The second continuum is C-PCM, with 1.2 times the van der Waals radii (1.32 Å for H, and at least 2.4 Å for metals) and no surface tensions. The values in a vacuum are on the same structures. There most ions with two or more negative charges don't bind their last electrons, which only the basis holds in. CCSD(T) is a composite estimate of its basis limit in a vacuum, with ωB97M-V's solvation energy added: Hartree–Fock in quadruple zeta, MP2's correlation extrapolated from triple and quadruple zeta (both by PySCF), and Psi4's DLPNO-CCSD(T) less its local MP2 in triple zeta, with its normal cut-offs, but for a tight one on pairs and looser ones on triples. The bases are jun-cc-pV(n+d)Z for H, B to F and Al to Cl, cc-pwCVnZ for the d block, and aug-cc-pwCVnZ less its highest diffuse shell for the heavier p block, with core potentials from Cu on. The d block's outer cores and the heavier p block's d shells are correlated, and other cores are frozen. On 14 small reactions of ours, the local approximation was 0.014 eV (0.6% of their mean size) from canonical CCSD(T) on average, and at most 0.04 eV (3%), and bound every complex a little too weakly.", "charges_and_bond_orders": "Charges, Wiberg's bond orders (both in intrinsic atomic orbitals) and frontier levels are ωB97M-V's in SMD. Atoms are numbered by their lines in that point's own structure, and angles are in degrees.", "free_energies": "A free energy adds to each method's energy the zero-point and thermal terms of a rigid rotor and harmonic oscillator, with Grimme's free-rotor entropy for soft modes, at 1 mol/L. Each state is the lowest arrangement that was found for it, with no symmetry number or entropy of conformers, so values are for one bond. Changes of conformer and of hydrogen bonds, the moves of protons away from an intermediate's centre or within the reactants' and products' complexes, and a metal's uptake of water are all taken to be fast.", "barriers_and_rates": "The barrier is the largest rise in free energy along the path, from the separate reactants, their complex, or any intermediate that is reached before that rise's top. B3LYP-D4, with estimated thermal terms, judges which minima off the path are so reached. But where such a minimum seemed deep enough to raise the barrier, and its way in lay within about 30 kJ/mol of that top, ωB97M-V at 25 °C settles it for all methods. Every method's barrier is along the path that is lowest by ωB97M-V, which needn't be its own lowest. Rates are Eyring's, with no tunnelling or recrossing. The continuum is that of pure water at 25 °C at every temperature, which is a rough stand-in for a hot or concentrated bath, and its own entropy is counted in the energy. Bringing molecules together costs a gas's entropy here, so a barrier from the separate reactants probably grows too fast with temperature, by roughly 15 kJ/mol in 100 K, and these rates give no reliable activation energy."}, "known_errors": "These calculations missed their check against measurements, in every method. On 31 measured rates of molecules in water, ωB97M-V's barriers are 13 kJ/mol (17%) off on average, which is over a hundredfold in rate. It orders 49 of 53 clearly different pairs of molecules' rates rightly, but its differences are about as far off as the measured ones are large. Against 19 etch rates of Si, Ge and their compounds, each taken as one site's barrier, it's 27 kJ/mol (30%) off, and orders only 16 of 21 clear pairs rightly, so it doesn't predict selectivities. Its 22 activation energies are 30 kJ/mol (51%) too low on average. No molecule tested an oxidation, fluoride's attack on Si, or any bond of Si or Ge but Si–O, and nothing tested HfO₂, ZrO₂, a low-k film or any III–V compound but AlN. For metals, ωB97M-V's barriers are 15 kJ/mol (29%) too low on average for eight exchanges on dissolved Al and Ga. Against nine etch rates of metals' oxides they are 44 (54%) too low, and order only 8 of 14 clear pairs rightly. In our own tests, three new searches in place of the one, with an earlier and less thorough way of following them up, moved 102 barriers by 4 kJ/mol (6%) on average, 13 of them by over 10, and by at most 26. Converging and vibrating the structures again in a triple-zeta basis on every atom moved 21 smaller cases' barriers by 1.2 kJ/mol (1.4%) on average, and by at most 4. The forces leave out the grid's response. Adding it, on a finer grid, moved 34 structures' free energies by 0.3 kJ/mol on average (0.4% of a typical barrier), and by at most 3.", "separate_reactants": {"about": "The zero of every level is the cluster alone at 1 mol/L, and the etchant together with its waters at 1 mol/L, each in the continuum. The cluster's form has OH(Ga) and OH(Ga)(In) in place of the named form's O(Ga)(In) and OH₂(Ga), since none was found that is clearly lower by ωB97M-V. Its metal has taken up no more water there, so the other levels include any that it then binds.", "cluster": {"centre": "Ga2", "centre's_charge": 1.39, "centre's_neighbours": [{"atoms": "Ga2–O5", "group": "OH(In), which leaves", "length_ang": 1.93, "bond_order": 0.48, "charge": -0.87, "hydrogen_bonds_accepted": 0}, {"atoms": "Ga2–O1", "group": "OH", "length_ang": 1.85, "bond_order": 0.65, "charge": -0.91, "hydrogen_bonds_accepted": 1, "angle_from_the_leaving_atom": 103}, {"atoms": "Ga2–O3", "group": "OH", "length_ang": 1.869, "bond_order": 0.61, "charge": -0.88, "hydrogen_bonds_accepted": 1, "angle_from_the_leaving_atom": 99}, {"atoms": "Ga2–O4", "group": "OH", "length_ang": 1.834, "bond_order": 0.71, "charge": -0.93, "hydrogen_bonds_accepted": 0, "angle_from_the_leaving_atom": 111}], "highest_filled_eV": -10.788, "lowest_empty_eV": -0.016}, "etchant_with_its_waters": {"molecules": "H₂O₂ + 3 H₂O", "highest_filled_eV": -10.452}}, "mechanism": "binding first: the metal takes a new group, beside its waters or in place of one, and the bond breaks afterwards", "lowest_path_found": [{"point": "the reactants' complex", "molecules": "GaInH₁₂O₉ + H₂O₂ + H₂O", "free_energy_at_25_C_kJ_per_mol": {"ωB97M-V": -47.4, "PBE0-D3(BJ)": -41.5, "r²SCAN-D4": -60.4, "LC-ωPBE-D3(BJ)": -41.8, "ωB97M-V in C-PCM": -66.7}, "energy_without_thermal_terms_by_ωB97M-V_kJ_per_mol": -119.8, "centre": "Ga6", "centre's_charge": 1.38, "centre's_neighbours": [{"atoms": "Ga6–O5", "group": "OH(In), which leaves", "length_ang": 1.899, "bond_order": 0.53, "charge": -0.85, "hydrogen_bonds_accepted": 0}, {"atoms": "Ga6–O7", "group": "OH", "length_ang": 1.839, "bond_order": 0.71, "charge": -0.93, "hydrogen_bonds_accepted": 0, "angle_from_the_leaving_atom": 113}, {"atoms": "Ga6–O8", "group": "OH", "length_ang": 1.859, "bond_order": 0.63, "charge": -0.88, "hydrogen_bonds_accepted": 1, "angle_from_the_leaving_atom": 110}, {"atoms": "Ga6–O9", "group": "OH", "length_ang": 1.872, "bond_order": 0.59, "charge": -0.87, "hydrogen_bonds_accepted": 2, "angle_from_the_leaving_atom": 97}], "imaginary_modes_counted_as_real_per_cm": ["7i"]}, {"point": "saddle 1", "what": "Between the two ends of its descents, Ga6–O10 forms and H26 moves from O10 to O12.", "unstable_mode_per_cm": "555i", "that_mode_mostly_changes": ["O10–H26", "O12–H26"], "free_energy_at_25_C_kJ_per_mol": {"ωB97M-V": -29.9, "PBE0-D3(BJ)": -20.3, "r²SCAN-D4": -50.6, "LC-ωPBE-D3(BJ)": -23.0, "ωB97M-V in C-PCM": -47.5}, "energy_without_thermal_terms_by_ωB97M-V_kJ_per_mol": -88.3, "centre": "Ga6", "centre's_charge": 1.3, "centre's_neighbours": [{"atoms": "Ga6–O5", "group": "OH(In), which leaves", "length_ang": 1.936, "bond_order": 0.48, "charge": -0.85, "hydrogen_bonds_accepted": 0}, {"atoms": "Ga6–O7", "group": "OH", "length_ang": 1.924, "bond_order": 0.55, "charge": -0.9, "hydrogen_bonds_accepted": 1, "angle_from_the_leaving_atom": 91}, {"atoms": "Ga6–O8", "group": "OH", "length_ang": 1.879, "bond_order": 0.62, "charge": -0.91, "hydrogen_bonds_accepted": 1, "angle_from_the_leaving_atom": 118}, {"atoms": "Ga6–O9", "group": "OH", "length_ang": 1.892, "bond_order": 0.57, "charge": -0.88, "hydrogen_bonds_accepted": 1, "angle_from_the_leaving_atom": 112}, {"atoms": "Ga6–O10", "group": "O(O)", "length_ang": 2.167, "bond_order": 0.31, "charge": -0.46, "hydrogen_bonds_accepted": 1, "angle_from_the_leaving_atom": 86}], "other_changing_bonds": [{"atoms": "O10–H26", "length_ang": 1.221, "bond_order": 0.41}, {"atoms": "O12–H26", "length_ang": 1.197, "bond_order": 0.43}]}, {"point": "intermediate 1", "what": "an intermediate with the bond whole, and a new group other than water on the metal", "molecules": "GaInH₁₂O₁₀ + 2 H₂O", "free_energy_at_25_C_kJ_per_mol": {"ωB97M-V": -42.6, "PBE0-D3(BJ)": -34.8, "r²SCAN-D4": -55.3, "LC-ωPBE-D3(BJ)": -35.1, "ωB97M-V in C-PCM": -60.0}, "energy_without_thermal_terms_by_ωB97M-V_kJ_per_mol": -112.1, "centre": "Ga6", "centre's_charge": 1.37, "centre's_neighbours": [{"atoms": "Ga6–O5", "group": "OH(In), which leaves", "length_ang": 1.889, "bond_order": 0.54, "charge": -0.85, "hydrogen_bonds_accepted": 0}, {"atoms": "Ga6–O7", "group": "OH", "length_ang": 1.836, "bond_order": 0.71, "charge": -0.93, "hydrogen_bonds_accepted": 0, "angle_from_the_leaving_atom": 113}, {"atoms": "Ga6–O9", "group": "OH", "length_ang": 1.852, "bond_order": 0.64, "charge": -0.88, "hydrogen_bonds_accepted": 1, "angle_from_the_leaving_atom": 106}, {"atoms": "Ga6–O11", "group": "O(O)", "length_ang": 1.897, "bond_order": 0.53, "charge": -0.55, "hydrogen_bonds_accepted": 1, "angle_from_the_leaving_atom": 101}]}, {"point": "saddle 2", "what": "Between the two ends of its descents, Ga6–O5 breaks.", "unstable_mode_per_cm": "58i", "that_mode_mostly_changes": ["O5–Ga6"], "free_energy_at_25_C_kJ_per_mol": {"ωB97M-V": -8.2, "PBE0-D3(BJ)": 4.7, "r²SCAN-D4": -21.6, "LC-ωPBE-D3(BJ)": 0.8, "ωB97M-V in C-PCM": -17.9}, "energy_without_thermal_terms_by_ωB97M-V_kJ_per_mol": -73.7, "centre": "Ga6", "centre's_charge": 1.31, "centre's_neighbours": [{"atoms": "Ga6–O5", "group": "OH(In), which leaves", "length_ang": 2.677, "bond_order": 0.13, "charge": -0.88, "hydrogen_bonds_accepted": 1}, {"atoms": "Ga6–O7", "group": "OH", "length_ang": 1.888, "bond_order": 0.55, "charge": -0.83, "hydrogen_bonds_accepted": 2, "angle_from_the_leaving_atom": 79}, {"atoms": "Ga6–O8", "group": "OH", "length_ang": 1.872, "bond_order": 0.65, "charge": -0.96, "hydrogen_bonds_accepted": 0, "angle_from_the_leaving_atom": 170}, {"atoms": "Ga6–O9", "group": "OH", "length_ang": 1.851, "bond_order": 0.67, "charge": -0.95, "hydrogen_bonds_accepted": 0, "angle_from_the_leaving_atom": 82}, {"atoms": "Ga6–O11", "group": "O(O)", "length_ang": 1.925, "bond_order": 0.52, "charge": -0.54, "hydrogen_bonds_accepted": 1, "angle_from_the_leaving_atom": 72}]}, {"point": "the products' complex", "molecules": "InH₁₀O₆⁺ + GaH₄O₅⁻ + H₂O", "free_energy_at_25_C_kJ_per_mol": {"ωB97M-V": -27.0, "PBE0-D3(BJ)": -19.5, "r²SCAN-D4": -40.2, "LC-ωPBE-D3(BJ)": -20.1, "ωB97M-V in C-PCM": -40.3}, "energy_without_thermal_terms_by_ωB97M-V_kJ_per_mol": -87.8, "centre": "Ga6", "centre's_charge": 1.35, "centre's_neighbours": [{"atoms": "Ga6–O5", "group": "OH(In), which leaves", "length_ang": 3.989, "bond_order": 0, "charge": -0.93, "hydrogen_bonds_accepted": 1}, {"atoms": "Ga6–O7", "group": "OH", "length_ang": 1.863, "bond_order": 0.63, "charge": -0.89, "hydrogen_bonds_accepted": 1}, {"atoms": "Ga6–O8", "group": "OH", "length_ang": 1.866, "bond_order": 0.61, "charge": -0.88, "hydrogen_bonds_accepted": 1}, {"atoms": "Ga6–O9", "group": "OH", "length_ang": 1.847, "bond_order": 0.7, "charge": -0.94, "hydrogen_bonds_accepted": 0}, {"atoms": "Ga6–O11", "group": "O(O)", "length_ang": 1.903, "bond_order": 0.53, "charge": -0.54, "hydrogen_bonds_accepted": 1}]}], "barrier": {"at_25_C_kJ_per_mol": {"ωB97M-V": 39.1, "PBE0-D3(BJ)": 46.3, "r²SCAN-D4": 38.8, "LC-ωPBE-D3(BJ)": 42.7, "ωB97M-V in C-PCM": 48.8}, "range_over_the_methods_kJ_per_mol": 10.0, "that_range_as_percent_of_ωB97M-V's_barrier": 26, "by_ωB97M-V_it_runs": "from the reactants' complex to saddle 2", "its_parts_by_ωB97M-V_kJ_per_mol": {"energy_in_a_vacuum": 133.1, "the_continuum": -87.0, "zero_point_energy": -6.8, "thermal_enthalpy": 1.6, "minus_T_times_entropy": -1.8}, "the_same_rise_by_the_structures'_B3LYP-D4_kJ_per_mol": 45.1}, "rates": [{"celsius": 25, "barrier_by_ωB97M-V_kJ_per_mol": 39.1, "log10_of_the_rate_per_second_with_1_mol_per_L_of_etchant": {"ωB97M-V": 5.9, "PBE0-D3(BJ)": 4.7, "r²SCAN-D4": 6.0, "LC-ωPBE-D3(BJ)": 5.3, "ωB97M-V in C-PCM": 4.2}}, {"celsius": 80, "barrier_by_ωB97M-V_kJ_per_mol": 39.0, "log10_of_the_rate_per_second_with_1_mol_per_L_of_etchant": {"ωB97M-V": 7.1, "PBE0-D3(BJ)": 6.0, "r²SCAN-D4": 7.1, "LC-ωPBE-D3(BJ)": 6.6, "ωB97M-V in C-PCM": 5.7}}], "net_reaction": {"about": "That bond's reaction with the neutral reagent, between separate molecules in the continuum with no explicit water, each at 1 mol/L but for water, which is pure. The form of [OH][Ga]([OH])(<-[OH2])[O][In]([OH])([OH])<-[OH2] that is used has OH(Ga) and OH(Ga)(In) in place of the named form's O(Ga)(In) and OH₂(Ga), since none was found that is clearly lower by ωB97M-V. Against eight measured equilibria, ωB97M-V's net reactions are 28 kJ/mol (109%) too favourable for the four in which HF replaces a borate's OH, and 6 (47%) off on average for the rest.", "smiles": "OO + [OH][Ga]([OH])(<-[OH2])[O][In]([OH])([OH])<-[OH2] >> O[O][Ga]([OH])([OH])<-[OH2] + [OH][In]([OH])([OH])<-[OH2]", "free_energy_at_25_C_kJ_per_mol": {"ωB97M-V": 43.7, "PBE0-D3(BJ)": 49.1, "r²SCAN-D4": 47.7, "LC-ωPBE-D3(BJ)": 46.6, "CCSD(T)": 39.9, "ωB97M-V in C-PCM": 53.0}, "energy_without_thermal_terms_by_ωB97M-V_kJ_per_mol": 71.4}, "starts_in_the_search": 11199, "series": ["Ga(OH)₂(H₂O) bound to a metal through O, in which what changes is the group that leaves", "Ga(OH)₂(H₂O)–OIn(OH)₂(H₂O) with each etchant"], "structures_ang": {"the separate cluster": ["O -1.987 -0.583 0.917", "Ga -0.627 -1.515 0.079", "O 0.881 -1.516 1.182", "O -0.945 -3.170 -0.645", "O -0.030 -0.272 -1.271", "In 0.489 1.699 -0.593", "O 1.682 2.751 -1.837", "O -1.184 2.180 0.454", "O 1.909 0.827 0.859", "H -1.589 1.315 0.685", "H 0.701 -1.820 2.084", "H -1.794 -3.199 -1.111", "H 0.607 -0.650 -1.900", "H 1.179 3.491 -2.214", "H -2.852 -0.763 0.518", "H 1.988 1.332 1.686", "H 1.570 -0.108 1.108"], "the reactants' complex": ["O -1.303 1.495 0.112", "In 0.696 0.492 0.580", "O 1.699 2.272 1.074", "O 1.160 0.987 -1.610", "O -0.075 -1.328 -0.398", "Ga -1.456 -1.434 -1.696", "O -1.221 -2.817 -2.885", "O -3.106 -1.594 -0.855", "O -1.285 0.310 -2.354", "O -2.510 -0.957 2.331", "O -3.122 -0.131 1.316", "O -0.017 -0.248 2.415", "O 2.673 -0.645 0.615", "O 4.216 1.487 1.002", "H -1.995 0.996 0.621", "H 1.392 2.593 1.935", "H 1.378 1.926 -1.724", "H 0.305 0.833 -2.105", "H -0.351 -2.780 -3.309", "H -3.390 -2.515 -0.756", "H 0.125 0.400 3.121", "H -1.774 0.488 -3.171", "H -1.490 1.284 -0.837", "H -3.157 -0.745 0.513", "H 3.312 1.916 1.112", "H -1.538 -0.647 2.343", "H 3.403 0.028 0.738", "H 4.633 1.525 1.876", "H 2.862 -1.110 -0.215", "H -0.064 -2.082 0.211"], "saddle 1": ["O -0.760 1.939 0.891", "In 0.715 1.362 -0.721", "O -0.989 1.335 -2.207", "O 1.152 3.286 -1.349", "O 0.226 -0.741 -0.477", "Ga -0.440 -1.500 1.175", "O -2.111 -1.933 0.326", "O 0.158 -3.215 1.658", "O -1.114 -0.177 2.346", "O 1.478 -0.938 2.014", "O 2.461 -1.959 1.679", "O 2.161 1.074 0.866", "O 2.068 0.530 -2.403", "O -3.011 0.036 -1.159", "H -1.614 2.215 0.520", "H -1.293 2.229 -2.431", "H 1.781 3.685 -0.729", "H -2.693 -0.732 -0.582", "H -2.764 -2.258 0.962", "H -0.278 -3.895 1.126", "H 3.065 0.989 0.525", "H -0.526 -0.053 3.106", "H -0.959 1.148 1.505", "H 1.849 -2.737 1.603", "H -3.601 -0.359 -1.817", "H 1.880 0.064 1.443", "H 2.482 -0.321 -2.183", "H -1.792 0.844 -1.835", "H 2.800 1.125 -2.639", "H -0.333 -1.043 -1.209"], "intermediate 1": ["O -0.828 -2.515 -1.261", "In -0.956 -0.247 -0.917", "O -1.814 1.402 2.356", "O -2.431 -0.671 0.777", "O 0.502 -0.731 0.652", "Ga 1.626 0.453 1.602", "O 3.263 -0.284 1.989", "O -0.924 1.910 -0.188", "O 0.681 0.930 3.123", "O 2.455 1.558 -0.744", "O 1.676 1.944 0.430", "O -2.614 -0.035 -2.152", "O 1.525 -2.361 -2.529", "O 0.737 0.158 -2.149", "H 0.039 -2.660 -1.736", "H -2.361 1.852 3.016", "H -3.352 -0.617 0.475", "H 0.042 2.098 -0.013", "H 3.778 -0.433 1.182", "H -1.346 1.938 0.705", "H 1.365 -1.376 -2.448", "H 1.143 1.584 3.669", "H -1.521 -2.832 -1.863", "H -2.325 0.041 1.467", "H 1.785 1.052 -1.311", "H -2.318 0.063 -3.069", "H 2.295 -2.545 -1.969", "H -0.905 1.275 2.756", "H 0.475 0.611 -2.965", "H 0.310 -1.560 1.116"], "saddle 2": ["O -0.945 -2.525 -0.945", "In -0.255 -0.449 -1.596", "O 0.318 1.750 -1.714", "O -2.131 0.288 -0.574", "O 0.948 -0.494 0.112", "Ga 0.464 1.235 2.098", "O -1.255 0.508 1.821", "O 0.003 2.629 3.260", "O 1.617 0.111 3.010", "O 2.545 1.505 0.283", "O 1.310 2.190 0.656", "O -1.271 -0.497 -3.389", "O -1.467 -2.201 1.645", "O 1.648 -1.188 -2.715", "H -1.757 -2.814 -1.391", "H -0.427 2.318 -1.967", "H -2.429 1.141 -0.928", "H -1.858 0.456 0.392", "H -1.888 0.908 2.438", "H 0.753 3.224 3.409", "H -0.795 -2.612 2.210", "H 1.955 -0.581 2.423", "H -1.164 -2.474 0.035", "H 0.607 2.044 -0.789", "H 2.470 -0.892 -2.288", "H -0.655 -0.653 -4.120", "H -1.359 -1.222 1.782", "H 2.173 0.592 0.095", "H 1.713 -0.894 -3.639", "H 1.133 -1.403 0.385"], "the products' complex": ["O -1.225 -3.222 -1.496", "In -0.290 -1.099 -1.399", "O 0.567 0.984 -1.301", "O -1.728 -0.449 0.208", "O 1.028 -1.871 0.015", "Ga 0.647 1.275 2.437", "O -0.304 2.784 1.901", "O -0.521 -0.178 2.509", "O 1.513 1.383 4.065", "O 2.602 -0.144 1.161", "O 1.860 1.099 0.982", "O -1.592 -0.680 -2.947", "O 1.297 -1.725 -2.997", "O -1.641 2.253 -0.320", "H -2.173 -3.224 -1.710", "H -0.204 1.578 -1.120", "H -1.941 0.494 0.014", "H -1.266 -0.411 1.109", "H -0.789 3.193 2.633", "H -0.078 -0.988 2.802", "H 2.215 -1.595 -2.705", "H 2.198 2.067 4.058", "H -1.146 -3.710 -0.659", "H 1.120 1.046 -0.458", "H -1.214 2.554 0.536", "H -1.491 0.249 -3.199", "H 1.214 -1.222 -3.825", "H 2.004 -0.826 0.703", "H -2.210 2.974 -0.623", "H 1.549 -2.589 -0.374"]}, "run_times": ["search by a learned potential (OrbMol-v2) plus a model of solvation (30 atoms): 1,087 s on 32 vCPUs (Intel Xeon).", "convergence of saddles, with the descents to their ends, by B3LYP-D4 in C-PCM water, in PySCF, 4 runs (30 atoms): 782 to 1,264 s each on 16 vCPUs (AMD EPYC, Intel Xeon).", "relaxation of the lowest candidates by B3LYP-D4 in C-PCM water, in PySCF, 6 runs (30 atoms): 212 to 882 s each on 16 vCPUs (AMD EPYC, Intel Xeon).", "search by a learned potential (OrbMol-v2) plus a model of solvation, 9 runs (11 to 30 atoms): 79 to 976 s each on 16 vCPUs (AMD EPYC, Intel Xeon).", "vibrations by B3LYP-D4 in C-PCM water, in PySCF, 7 runs (30 atoms): 969 to 1,421 s each on 32 vCPUs (AMD EPYC, Intel Xeon).", "def2-TZVPD single points in PySCF, in four functionals in SMD water, and in ωB97M-V also in C-PCM and a vacuum, 10 runs (30 atoms): 920 to 1,128 s each on 8 vCPUs (AMD EPYC, Intel Xeon).", "relaxation of the lowest candidates by B3LYP-D4 in C-PCM water, in PySCF, 6 runs (17 atoms): 57 to 318 s each on 8 vCPUs (AMD EPYC, Intel Xeon).", "vibrations by B3LYP-D4 in C-PCM water, in PySCF, 3 runs (17 atoms): 321 to 349 s each on 16 vCPUs (AMD EPYC, Intel Xeon).", "def2-TZVPD single points in PySCF, in four functionals in SMD water, and in ωB97M-V also in C-PCM and a vacuum, 7 runs (4 to 17 atoms): 22 to 508 s each on 4 vCPUs (AMD EPYC, Intel Xeon).", "relaxation of the lowest candidates by B3LYP-D4 in C-PCM water, in PySCF, 4 runs (4 to 13 atoms): 19 to 161 s each on 4 vCPUs (AMD EPYC, Intel Xeon).", "vibrations by B3LYP-D4 in C-PCM water, in PySCF, 4 runs (4 to 13 atoms): 13 to 250 s each on 4 vCPUs (AMD EPYC, Intel Xeon).", "search by a learned potential (OrbMol-v2) plus a model of solvation, 2 runs (4 to 10 atoms): 60 to 211 s each on 4 vCPUs (AMD EPYC)."]}